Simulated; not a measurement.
{"formula": "BaThTe4", "space_group": "C2/m", "property": "plasma frequency and Fermi velocity", "method": {"name": "r²SCAN+rVV10", "program": "The DFT code and BoltzTraP2 26.3.1", "known_error": "In our tests on 28 metals, its plasma frequencies missed the measured ones by 13% in the median and were mostly too high, most of all in the magnets Fe and FeSn, at 1.7 and 2.6 times the measured."}, "notes": ["BoltzTraP2 interpolated the bands from 2806 irreducible k-points. The sums over the Fermi surface are at 300 K, without spin–orbit coupling. The plasma frequency is Drude's, unscreened. All electrons are taken to have one mean free path λ, which isn't calculated. Correlations that make electrons heavier are left out.", "The remaining notes are on the crystal's structure and ground state.", "A real form can lie above another if it is made at high pressure or temperature. DFT can also misrank two forms, as r²SCAN puts rutile above anatase, and hcp Co above bcc."], "caution": "Some of these results are doubtful; see the notes after them.", "values": {"plasma_frequency_eV": 3.07, "rms_fermi_velocity_1e5_m_per_s": 12.2, "resistivity_times_mean_free_path_1e-16_ohm_m2": 63.3, "lowest_plasma_frequency_eV": 0.07, "highest_plasma_frequency_eV": 5.32, "resistivity_times_mean_free_path_along_best_axis_1e-16_ohm_m2": 21.1, "resistivity_times_mean_free_path_along_worst_axis_1e-16_ohm_m2": null}, "structure": {"cell": {"a": 16.142, "b": 6.482, "c": 10.417, "beta": 128.94}, "sites": [["Ba", "4i", 0.0983, 0, 0.3035], ["Th", "4i", 0.3584, 0, 0.2199], ["Te", "4i", 0.1014, 0, 0.6523], ["Te", "4i", 0.3872, 0, 0.5552], ["Te", "8j", 0.1417, 0.2505, 0.0458]], "relaxed_in": "r²SCAN+rVV10", "starting_structure": "a calculated one from the Materials Project"}, "ground_state": {"method": "r²SCAN+rVV10", "program": "dft", "energy_above_hull_meV_per_atom": 9, "magnetic_order": "none"}, "notes_on_the_results": {"notes": ["The plasma frequency is 5.32 eV along b, 0.13 at 20° from the normal to the ab plane and 0.07 along [10−1], with a root mean square of 3.07. On their own k-mesh, these sums have 0.086 states per eV and atom at the Fermi level.", "The resistivity times λ is 21.1 × 10⁻¹⁶ Ω m² along b, 34000 at 20° from the normal to the ab plane and over 100000 along [10−1], with a harmonic mean of 63.3. A product of over 999 isn't given as a value, since it is only rough, and the k-mesh's noise can make it far too low.", "A plasma frequency under 0.2 eV may be mostly the k-mesh's noise.", "Its free electrons move almost only along one direction. Such a metal often opens a gap by a Peierls distortion, which needs a larger cell or less symmetry than the relaxation allows.", "The remaining notes are on the crystal's structure and ground state.", "The crystal lies 9 meV per atom above another structure of this formula, one from our own calculations in space group P2_1."]}, "run_times": {"this_property": ["r²SCAN+rVV10 single point with band energies, 10 runs (12 atoms, 108 k-points): from 17 s (bands at 55 k-points) to 1.8 min (bands at 1,403 k-points) on 16 vCPUs (AMD EPYC), summing to 9.3 min.", "BoltzTraP2, band interpolation and Boltzmann transport, 5 runs (12 atoms, 2 bands): from 2 s (55 irreducible k-points) to 38 s (2,806 irreducible k-points) on 4 vCPUs (AMD EPYC), summing to 50 s.", "Together these used 2.5 vCPU-hours."]}}